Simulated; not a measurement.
{"formula": "Ca6Au2S", "space_group": "P2_1/c", "property": "Mössbauer parameters", "of": {"nucleus": "197Au"}, "method": {"name": "r²SCAN", "program": "dft", "known_error": "Those of linear gold(I) were 11 to 38% too small, and those of square-planar gold(III) up to 1.9 mm/s off, most of all where the measured one is near zero."}, "notes": ["Spin–orbit coupling is left out, which can move the gradients at and beside Au. In our tests it moved some heavy elements' by next to nothing, and Bi's in Bi₂Se₃ by over half.", "Where the asymmetry is near 1, the signs and Vzz's axis say little.", "The line was fitted to shifts from −1.47 to +2.45 mm/s, so one outside that range may be further off."], "values": {"sites": {"Au": {"isomer_shift_mm_per_s": null, "quadrupole_splitting_mm_per_s": 1.34, "Vzz_1e21_V_per_m2": 11.2, "asymmetry": 0.91, "Vzz_axis": "at 20° to its shortest bond (to Ca)"}}}, "structure": {"cell": {"a": 6.945, "b": 7.709, "c": 12.142, "beta": 122.19}, "sites": [["Ca", "4e", 0.0994, 0.0452, 0.2492], ["Ca", "4e", 0.24, 0.6825, 0.0734], ["Ca", "4e", 0.3904, 0.1814, 0.0639], ["Au", "4e", 0.3109, 0.1101, 0.7657], ["S", "2a", 0, 0, 0]], "relaxed_in": "r²SCAN", "starting_structure": "a calculated one from the Alexandria database"}, "ground_state": {"method": "r²SCAN", "program": "dft", "energy_above_hull_meV_per_atom": 82, "magnetic_order": "none"}, "notes_on_the_results": {"notes": ["The parameters are for atoms at rest. Velocities are for the γ ray of 77.3 keV. The splitting has the sign of eQVzz, for the ground level's tabulated quadrupole moment Q of +547 mb (Stone, IAEA, INDC(NDS)-0833, 2021).", "At Au the isomer shift comes out as +6.99 mm/s.", "At Au, a coarser mesh of k-points changes the quadrupole splitting by 0.08 mm/s.", "By Löwdin's projections in the DFT code, Au's d orbitals hold 9.69 electrons, and dxy + dx²−y² − (dxz + dyz)/2 − dz² is 0.00, with z along the axis of Vzz. These counts move charge from anions to cations, so they compare only between sites with like neighbours, and to about 0.03 electron. A positive imbalance makes Vzz more positive, but uneven p orbitals, which aren't counted, often outweigh it.", "The isomer shift is against a source in Pt, from the density at the nucleus by a straight line that is fitted to the measured shifts of 12 sites. It misses those by nearly a fifth of their range, so the shift isn't given as a value."]}, "run_times": {"this_property": ["r²SCAN single point with electric field gradients (18 atoms, 350 k-points): 46 s on 16 vCPUs (Intel Xeon).", "r²SCAN single point with electric field gradients on a coarser k-mesh as a check (18 atoms, 168 k-points): 3.4 min on 4 vCPUs (Intel Xeon).", "r²SCAN single point (18 atoms, 168 k-points): 62 s on 16 vCPUs (Intel Xeon).", "Together these used 42 vCPU-minutes."]}}